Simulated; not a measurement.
{"material": "amorphous Si₇₄C₂₀N₆ at 2.515 g/cm³", "family": "covalent amorphous films", "design": {"base": "Si", "second": "N", "second_percent": 6, "third": "C", "third_percent": 20, "fourth": null, "fourth_percent": 0, "packing": 102}, "nominal_atomic_percent": {"C": 20.0, "N": 6.0, "Si": 74.0}, "method": "One cell of this glass, which learned potentials quenched from the melt and DFT then relaxed. One cell's values scatter about the glass's. Springs hindered gas molecules from forming while it was hot, and where there is Si they also hinder any O from bonding to C or H. The density is an input. So fast a quench leaves far more dangling bonds than a real film has, and the composition may really crystallise or unmix. VASP then calculated the cells in r²SCAN+rVV10 at one k-point, without spin. A cell counts as relaxed if no force is over 0.15 eV/Å. A learned potential proposes how the ions follow a strain or a field, and directions in which it slides are pinned. That can leave one cell's modulus a fifth too high. The moduli are Voigt's averages, an upper bound. Neighbours are counted within 0.4 Å of the sum of their covalent radii but not across four-membered rings, and their means are over the atoms other than hydrogen. The mean bond length averages each kind of bond's median, and leaves out bonds to hydrogen. The formation energy is from the elements' crystals and molecules, whose runs had their own cutoff and k-meshes, with no correction. The electrons' responses are plain r²SCAN's. The spectrum is of independent electrons on a finer mesh, with the empty bands raised by HSE06's shift. The index is at 633 nm, from ε∞ in a finite field, with that spectrum's dispersion. A defect's absorption can pull a cell's index below √ε∞.", "check_against_measurements": {"summary": "Against measurements on deposited films, at their measured densities, this method's mean error, and its root-mean-square error in a change, were: Young's modulus 15% high and 31% (9 cases, and 4 with no value); index 31% high and 76% (10 cases, and 7 with no value); dielectric constant κ 4% low and 23% (13 cases, and 1 with no value). Over amorphous materials of all sorts, they were 1% high and 2% for 50 bond lengths, and 1% high and 13% for 53 coordination numbers. The index did no better than predicting no change. No formation energy or thermal conductivity was compared.", "properties": {"Young's modulus": {"bar": "missed, with an error in a change of 31%, against a bar of 22% and 143% for predicting no change", "least_change_taken_as_resolved": "37%"}, "dielectric constant κ": {"bar": "missed, with an error in a change of 23%, against a bar of 15% and 40% for predicting no change", "least_change_taken_as_resolved": "27%"}, "mean bond length": {"bar": "missed, with an error in a change of 2.7% among films, against a bar of 2% and 22% for predicting no change", "least_change_taken_as_resolved": "4%"}, "mean coordination number": {"bar": "missed, with an error in a change of 13% (15% among films), against a bar of 10% and 69% for predicting no change", "least_change_taken_as_resolved": "17%"}}, "failed": {"refractive index": "an error in a change of 76%, against a bar of 3.5% and 18% for predicting no change"}}, "atoms_in_the_cell": {"C": 20, "N": 6, "Si": 74}, "density_g_per_cm3": 2.515, "youngs_modulus_gpa": 158.287, "mean_coordination": 3.88, "mean_bond_length_angstrom": 2.13, "formation_energy_ev_per_atom": 0.139, "pressure_gpa": -1.355, "static_dielectric_constant": 18.121, "refractive_index": 3.802, "bulk_modulus_gpa": 95.194, "shear_modulus_gpa": 64.72, "electronic_dielectric_constant": 13.722, "hse06_gap_between_levels_at_gamma_ev": 0.819, "failures": [], "structure_from_the_learned_potential": {"cubic_cell_side_angstrom": 11.663, "positions_angstrom": {"C": [[2.311, 2.861, 3.539], [8.989, 7.62, 7.95], [7.466, 7.2, 10.545], [8.963, 10.735, 7.892], [9.477, 9.323, 10.26], [1.624, 6.993, 6.151], [9.548, 7.139, 1.373], [5.58, 4.004, 7.546], [0.063, 9.277, 7.754], [6.701, 9.534, 8.557], [0.57, 2.507, 6.349], [6.314, 11.426, 6.117], [7.592, 5.883, 5.868], [0.376, 4.898, 4.48], [10.566, 6.512, 10.251], [10.905, 5.229, 7.338], [7.844, 8.94, 5.552], [3.192, 5.657, 8.507], [8.386, 4.788, 8.964], [4.555, 5.799, 5.658]], "N": [[2.783, 4.084, 6.176], [10.383, 7.25, 5.369], [5.984, 6.823, 8.071], [5.551, 5.061, 10.118], [7.276, 4.849, 0.374], [4.847, 2.332, 5.377]], "Si": [[4.722, 6.758, 3.994], [2.915, 5.754, 6.635], [3.321, 0.956, 8.628], [9.498, 3.466, 9.772], [9.085, 2.364, 4.159], [5.445, 2.23, 2.27], [8.28, 3.782, 1.255], [4.526, 4.046, 1.193], [8.502, 2.418, 6.425], [11.568, 6.078, 5.88], [0.561, 7.236, 10.624], [9.813, 6.043, 8.566], [1.482, 8.206, 7.602], [7.441, 10.237, 6.903], [2.853, 9.931, 0.27], [5.358, 2.33, 8.514], [10.763, 3.478, 7.104], [4.073, 8.423, 10.633], [7.488, 4.416, 7.233], [6.031, 8.562, 4.997], [3.885, 1.827, 3.926], [1.403, 4.059, 11.522], [8.823, 2.058, 11.464], [10.896, 4.85, 11.147], [10.883, 0.923, 11.208], [6.137, 1.49, 6.36], [10.02, 5.238, 1.594], [7.204, 5.749, 3.921], [11.281, 7.606, 2.127], [10.903, 8.526, 4.279], [4.528, 3.921, 6.015], [4.542, 10.364, 1.909], [5.973, 6.729, 6.332], [10.905, 3.841, 3.351], [8.415, 10.821, 1.286], [4.875, 10.487, 5.55], [6.056, 7.693, 0.072], [2.283, 7.678, 4.438], [0.626, 9.009, 0.512], [2.428, 4.301, 2.144], [9.267, 0.094, 3.293], [8.785, 7.366, 6.117], [1.544, 3.557, 5.115], [1.168, 6.035, 3.14], [11.03, 1.734, 9.022], [9.744, 0.654, 7.412], [10.346, 10.318, 11.583], [3.36, 10.528, 7.387], [0.984, 10.497, 6.759], [6.686, 9.199, 1.758], [7.309, 0.324, 11.217], [0.854, 2.039, 2.67], [5.039, 5.467, 8.568], [1.38, 9.941, 4.436], [7.221, 5.368, 10.406], [7.253, 3.419, 3.246], [8.052, 10.454, 9.553], [1.239, 1.754, 0.357], [3.469, 11.161, 3.851], [4.722, 3.566, 10.527], [11.573, 0.783, 5.933], [9.236, 7.59, 11.121], [2.588, 4.073, 9.435], [4.909, 9.66, 8.892], [2.531, 7.155, 9.387], [7.264, 7.777, 8.788], [3.078, 0.517, 11.037], [5.187, 0.573, 0.588], [8.256, 7.644, 2.693], [10.028, 9.197, 8.388], [8.878, 9.588, 4.152], [11.605, 0.105, 3.663], [6.088, 5.731, 1.403], [1.46, 2.353, 8.083]]}}, "structure_relaxed_by_dft": {"cubic_cell_side_angstrom": 11.663, "positions_angstrom": {"C": [[2.316, 2.866, 3.54], [8.98, 7.633, 7.98], [7.434, 7.22, 10.521], [8.997, 10.735, 7.871], [9.498, 9.33, 10.26], [1.555, 7.016, 6.22], [9.538, 7.106, 1.349], [5.567, 3.991, 7.558], [0.088, 9.352, 7.747], [6.71, 9.572, 8.569], [0.563, 2.531, 6.35], [6.318, 11.388, 6.092], [7.645, 5.808, 5.983], [0.355, 4.895, 4.495], [10.559, 6.533, 10.257], [10.895, 5.201, 7.416], [7.861, 8.906, 5.553], [3.18, 5.676, 8.448], [8.366, 4.77, 9.025], [4.589, 5.763, 5.509]], "N": [[2.789, 4.108, 6.167], [10.33, 7.146, 5.389], [5.95, 6.839, 8.029], [5.52, 5.059, 10.104], [7.156, 4.92, 0.441], [4.827, 2.331, 5.376]], "Si": [[5.224, 6.543, 3.786], [2.929, 5.807, 6.538], [3.289, 0.771, 8.615], [9.491, 3.457, 9.812], [9.067, 2.306, 4.179], [5.46, 2.288, 2.253], [8.206, 3.836, 1.265], [4.437, 4.025, 1.13], [8.567, 2.424, 6.464], [11.54, 6.032, 5.948], [0.537, 7.33, 10.519], [9.773, 6.043, 8.592], [1.558, 8.288, 7.627], [7.458, 10.222, 6.913], [2.867, 9.905, 0.303], [5.291, 2.28, 8.493], [10.745, 3.478, 7.08], [4.078, 8.554, 10.518], [7.478, 4.379, 7.292], [6.064, 8.503, 4.968], [3.911, 1.857, 3.901], [1.442, 4.065, 11.472], [8.797, 2.08, 11.515], [10.924, 4.838, 11.113], [10.883, 0.941, 11.245], [6.015, 1.419, 6.391], [10.02, 5.191, 1.546], [7.385, 5.662, 4.082], [11.25, 7.601, 2.082], [10.993, 8.368, 4.323], [4.533, 3.928, 6.008], [4.609, 10.385, 1.878], [5.997, 6.68, 6.29], [10.883, 3.822, 3.35], [8.436, 10.801, 1.294], [4.863, 10.399, 5.582], [6.007, 7.78, 11.638], [1.7, 7.869, 4.518], [0.634, 9.025, 0.501], [2.393, 4.31, 2.134], [9.279, 0.031, 3.327], [8.781, 7.322, 6.179], [1.548, 3.568, 5.12], [1.111, 6.043, 3.123], [11.004, 1.749, 9.058], [9.761, 0.653, 7.422], [10.352, 10.321, 11.591], [3.349, 10.18, 7.433], [0.995, 10.602, 6.779], [6.706, 9.168, 1.739], [7.337, 0.313, 11.208], [0.852, 2.024, 2.671], [5.023, 5.483, 8.546], [1.609, 10.179, 4.457], [7.181, 5.39, 10.435], [7.265, 3.396, 3.274], [8.086, 10.458, 9.525], [1.267, 1.761, 0.358], [3.609, 11.207, 3.833], [4.671, 3.557, 10.474], [11.552, 0.817, 5.946], [9.205, 7.601, 11.113], [2.575, 4.065, 9.338], [5.025, 10.193, 9.148], [2.579, 7.149, 9.414], [7.215, 7.813, 8.767], [3.099, 0.475, 11.05], [5.24, 0.607, 0.565], [8.276, 7.603, 2.711], [10.044, 9.2, 8.376], [8.97, 9.495, 4.169], [11.621, 0.077, 3.677], [5.81, 5.831, 1.279], [1.449, 2.301, 8.084]]}}, "run_times": ["melt and quenches on learned NEPs in LAMMPS, and an anneal on PET-MAD-S 1.6, 6 runs (100 atoms): 3,642 to 4,014 s each on 4 vCPUs (AMD EPYC).", "r²SCAN+rVV10 relaxation in VASP, 6 runs (100 atoms): 511 to 1,081 s each on 16 vCPUs (AMD EPYC, Intel Xeon).", "r²SCAN response to a field in VASP, 4 runs (100 atoms): 1,724 to 2,975 s each on 16 vCPUs (AMD EPYC, Intel Xeon).", "r²SCAN+rVV10 force constants in VASP, 4 runs (100 atoms): 530 to 948 s each on 16 vCPUs (AMD EPYC, Intel Xeon).", "r²SCAN+rVV10 elastic constants in VASP, 6 runs (100 atoms): 860 to 1,509 s each on 16 vCPUs (AMD EPYC, Intel Xeon).", "HSE06 levels in VASP, 4 runs (100 atoms): 99 to 117 s each on 16 vCPUs (AMD EPYC, Intel Xeon).", "r²SCAN optical spectrum in VASP, 4 runs (100 atoms): 409 to 685 s each on 16 vCPUs (AMD EPYC, Intel Xeon)."]}